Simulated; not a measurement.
{"material": "HfO2 with Mn on 6.25% of the cation sites and compensating vacancies on 3.12% of the O sites, stress-free", "series": ["HfO2 with 2 X on cation sites and 2 anion vacancies, in a cell of 32 formula units, stress-free: the element X changes", "Fluorite oxides with 2 Mn on cation sites and 2 anion vacancies, in a cell of 32 formula units, stress-free: the host changes", "HfO2 with n Mn on cation sites and n anion vacancies, in a cell of 32 formula units, stress-free: the number n changes"], "method": "Plane-wave PAW DFT in our DFT code, with static nuclei, in a neutral periodic cell of 32 formula units, Hf30Mn2O62. Structures were searched with the learned potential PET-MAD, which also proposed the steps, and relaxed on r²SCAN+rVV10's forces at the k-point (¼, ¼, ¼). Values in r²SCAN, PBEsol and LDA are each relaxed again in that functional, on its own lattice, and HSE06's are single points on the r²SCAN+rVV10 structures. Energies, gaps and charges are taken on four k-points that include Γ, after a search for lower electronic states, which also tries spin in the main method, and in the others if the gap is narrow. A gap is between the last filled and the first empty level there, a defect's included. The smooth cutoff is centred at 570 eV, or 510 eV in HSE06. The cell's edges are free and its angles held. The polar phase's long axis is a, its polar and spacer layers alternate along b, and its polar axis is c. Space groups are those of the pure oxides. The starting state was tested for a plateau by relaxing its atoms further, towards 0.001 eV/Å, and then its cell if they moved, and any fall of over 0.5 meV per formula unit was kept. The reversed states and any minimum on a route weren't tested so. The cations are in one fixed quasi-random arrangement. The moments of Mn start high and parallel, and there is no Hubbard U. The search for lower states seldom changes that order, though opposed moments can lie lower, and by unlike amounts in different structures. Coordinations are Hoppe's effective ones, with their weighted bond lengths. The dopants' and vacancies' sites aren't searched again in the reversed state, so it can differ in energy. Uniform reversal is a climbing elastic band on which the rows of anions along c are held in step, as is the ions' net shift along a and b. The atoms are otherwise free. A barrier is its top over the starting state. That top wasn't tested for a second unstable direction, so a lower way may lie beside it. The polarisation is half the charge that a reversal moves along c, by Berry phases. Those phases, and the images' and the reversed state's energies, are at (¼, ¼, ¼). The steepest slope is the field along c at which the band's own path would run downhill throughout. Nothing is relaxed in a field, so it only estimates the intrinsic coercive field. Real films switch by nuclei and moving walls, at lower fields. The free path holds no atoms, and its barrier depends on the cell's size. It was searched with PET-MAD, on which its way between the saddles rests. The other methods have only the saddle that is highest in the main one.", "known_errors": ["The checks against measurements give mean differences, for r²SCAN+rVV10 unless another method is named. Our marks were set beforehand. A value's is in brackets, and changes between compositions or stresses have to be within 50% of their size, with 80% going the right way.", "The polarisation by the tetragonal route, against spontaneous ones inferred from Y-doped HfO2 films: 12% off on 3 values (mark 20%). This met our marks.", "That polarisation, against √3 times the remanent one of (111) HfO2 films with Ce, Y or Zr: 2.1 times as large on 5 values (mark 20%); the changes are 46% off; 2 of 2 go the right way. This missed our marks. A remanent value counts only the part of a film that is polar and switches.", "The steepest slope of a uniform reversal's energy against its polarisation, on the route where it's least, against the coercive fields along c of (111) HfO2 films with Ce, Y or Zr: 7.7 times as large on 5 values (mark 50%). This missed our marks. Films switch by nuclei and moving walls.", "Barriers have no measured values. Other dopants weren't checked, nor the effects of vacancies or strain.", "VASP's r²SCAN+rVV10 differs by 4% on 22 barriers (of 74 meV per formula unit on average).", "In undoped crystals, on 24 barriers (of 106 meV per formula unit on average), the differences from the RPA are 5% for r²SCAN+rVV10, 7% for r²SCAN, 5% for PBEsol, 9% for LDA and 12% for HSE06.", "The free path is searched twice, the second time harder, and the lower sound one is kept. ", "Our DFT code warns that the Berry phases' mesh is coarse, but 2×2×4 k-points changed 15 polarisations by 0.3% at most.", "Another quasi-random arrangement of the dopants changed 48 uniform barriers by 11% on average, and 37 meV per formula unit at most."], "starting_state": {"r²SCAN+rVV10": {"a_b_c_A": [5.223, 5.011, 5.071], "volume_per_cation_site_A3": 33.18, "by_element": {"Mn": {"coordination": 5.5, "bond_A": 2.164, "bader_charge_e": 1.5}, "Hf": {"coordination": 6.6, "bond_A": 2.124, "bader_charge_e": 2.72}, "O": {"coordination": 3.4, "bond_A": 2.125, "bader_charge_e": -1.37}}, "mean_anion_shifts_from_fluorite_A": {"tetragonal_along_a": 0.335, "polar_along_c": 0.267, "antipolar_along_c": 0.276}, "moment_muB": 10.0}, "gap_eV": {"r²SCAN+rVV10": 2.08, "HSE06": 3.6}}, "uniform_reversal": {"by the tetragonal structure": {"motion": "The threefold oxygens go back through their fluorite sites, and the same layers end polar.", "barrier_meV_per_formula_unit": {"r²SCAN+rVV10": 60.0, "r²SCAN": 60.0, "PBEsol": 56.4, "LDA": 53.4, "HSE06": 54.0}, "polarisation_uC_per_cm2": {"r²SCAN+rVV10": 46.5, "r²SCAN": 44.8, "PBEsol": 46.8, "LDA": 49.0}, "steepest_slope_as_a_field_there_and_back_MV_per_cm": {"r²SCAN+rVV10": [14.3, 10.3], "r²SCAN": [14.3, 9.4], "PBEsol": [13.6, 9.9], "LDA": [13.3, 9.6]}, "reversed_state's_energy_meV_per_formula_unit": {"r²SCAN+rVV10": 23.7, "r²SCAN": 22.9, "PBEsol": 21.0, "LDA": 21.1}, "r²SCAN+rVV10": {"band": "It began as a straight one by the undistorted tetragonal structure, since a band by way of the relaxed tetragonal minimum was higher.", "anions'_mean_travel_against_the_cations_A": 0.512, "effective_charge_of_an_anion_over_that_travel_e": -1.94, "images": {"charge_switched_uC_per_cm2": [0.0, 5.6, 11.3, 18.0, 25.8, 35.0, 44.8, 54.3, 63.9, 73.1, 80.7, 87.1, 93.0], "energy_meV_per_formula_unit": [0.0, 6.7, 22.7, 40.5, 52.6, 55.6, 54.6, 57.0, 60.0, 55.6, 43.4, 29.9, 23.7], "largest_force_left_eV_per_A": 0.07}}, "top": {"r²SCAN+rVV10": {"a_b_c_A": [5.182, 5.053, 5.056], "volume_per_cation_site_A3": 33.1, "by_element": {"Mn": {"coordination": 5.6, "bond_A": 2.16, "bader_charge_e": 1.52}, "Hf": {"coordination": 6.4, "bond_A": 2.126, "bader_charge_e": 2.73}, "O": {"coordination": 3.3, "bond_A": 2.127, "bader_charge_e": -1.37}}, "mean_anion_shifts_from_fluorite_A": {"tetragonal_along_a": 0.265, "polar_along_c": -0.079, "antipolar_along_c": -0.075}, "moment_muB": 10.0}, "gap_eV": {"r²SCAN+rVV10": 2.45, "HSE06": 4.04}}}, "with the layers changing roles": {"motion": "The spacer layers turn polar as the polar ones turn into spacers. Halfway is the Pbcn structure, or the tetragonal one where the antipolar shift vanishes.", "barrier_meV_per_formula_unit": {"r²SCAN+rVV10": 74.0, "r²SCAN": 72.5, "HSE06": 67.3}, "polarisation_uC_per_cm2": {"r²SCAN+rVV10": 49.0, "r²SCAN": 46.8, "PBEsol": 49.0, "LDA": 51.4}, "steepest_slope_as_a_field_there_and_back_MV_per_cm": {"r²SCAN+rVV10": [14.8, 9.7], "r²SCAN": [14.4, 9.4], "PBEsol": [14.0, 8.9], "LDA": [13.7, 8.7]}, "reversed_state's_energy_meV_per_formula_unit": {"r²SCAN+rVV10": 38.0, "r²SCAN": 38.0, "PBEsol": 38.6, "LDA": 40.7}, "antipolar_shift_near_halfway_A": {"r²SCAN+rVV10": 0.03, "r²SCAN": 0.03, "PBEsol": 0.03, "LDA": 0.03}, "r²SCAN+rVV10": {"anions'_mean_travel_against_the_cations_A": 0.536, "effective_charge_of_an_anion_over_that_travel_e": -1.95, "images": {"charge_switched_uC_per_cm2": [0.0, -0.2, 0.0, -0.7, 1.5, 4.2, 7.9, 13.7, 19.8, 26.7, 34.1, 41.6, 50.2, 58.6, 66.0, 70.3, 79.6, 86.4, 92.3, 97.9], "energy_meV_per_formula_unit": [0.0, 0.4, 0.1, 0.2, 0.5, 3.8, 12.5, 45.6, 54.8, 57.0, 56.2, 59.4, 67.3, 72.8, 73.9, 66.8, 54.2, 43.0, 38.0], "largest_force_left_eV_per_A": 0.06}}, "top": {"r²SCAN+rVV10": {"a_b_c_A": [5.187, 5.066, 5.059], "volume_per_cation_site_A3": 33.24, "by_element": {"Mn": {"coordination": 5.3, "bond_A": 2.16, "bader_charge_e": 1.51}, "Hf": {"coordination": 6.3, "bond_A": 2.121, "bader_charge_e": 2.73}, "O": {"coordination": 3.3, "bond_A": 2.125, "bader_charge_e": -1.37}}, "mean_anion_shifts_from_fluorite_A": {"tetragonal_along_a": 0.283, "polar_along_c": -0.112, "antipolar_along_c": 0.117}, "moment_muB": 10.0}, "gap_eV": {"r²SCAN+rVV10": 2.49, "HSE06": 4.05}}}, "across the cation planes": {"motion": "The threefold oxygens go on through a plane of cations, by the Pbcm structure. That moves charge the opposite way to the other two routes.", "barrier_meV_per_formula_unit": {"r²SCAN+rVV10": 151.7, "r²SCAN": 161.6, "PBEsol": 149.7, "LDA": 147.5, "HSE06": 177.1}, "polarisation_uC_per_cm2": {"r²SCAN+rVV10": 64.9, "r²SCAN": 66.1, "PBEsol": 65.1, "LDA": 64.9}, "steepest_slope_as_a_field_there_and_back_MV_per_cm": {"r²SCAN+rVV10": [17.7, 17.7], "r²SCAN": [18.4, 18.5], "PBEsol": [17.6, 17.6], "LDA": [17.8, 17.7]}, "reversed_state's_energy_meV_per_formula_unit": {"r²SCAN+rVV10": 0.1, "r²SCAN": 0.1, "PBEsol": 0.1, "LDA": 0.1}, "r²SCAN+rVV10": {"anions'_mean_travel_against_the_cations_A": 0.692, "effective_charge_of_an_anion_over_that_travel_e": -2.0, "images": {"charge_switched_uC_per_cm2": [0.0, 7.4, 17.8, 30.9, 46.9, 64.9, 82.7, 98.7, 111.8, 122.2, 129.7], "energy_meV_per_formula_unit": [0.0, 9.1, 39.9, 87.4, 132.3, 151.7, 132.5, 88.0, 40.6, 9.4, 0.1], "largest_force_left_eV_per_A": 0.07}}, "top": {"r²SCAN+rVV10": {"a_b_c_A": [5.246, 4.975, 4.991], "volume_per_cation_site_A3": 32.57, "by_element": {"Mn": {"coordination": 4.7, "bond_A": 2.099, "bader_charge_e": 1.48}, "Hf": {"coordination": 6.1, "bond_A": 2.11, "bader_charge_e": 2.71}, "O": {"coordination": 3.1, "bond_A": 2.099, "bader_charge_e": -1.36}}, "mean_anion_shifts_from_fluorite_A": {"tetragonal_along_a": 0.338, "polar_along_c": 0.604, "antipolar_along_c": 0.604}, "moment_muB": 10.0}, "gap_eV": {"r²SCAN+rVV10": 2.3, "HSE06": 3.82}}}}, "easiest_uniform_route": {"r²SCAN+rVV10": "by the tetragonal structure", "r²SCAN": "by the tetragonal structure", "PBEsol": "by the tetragonal structure", "LDA": "by the tetragonal structure", "HSE06": "by the tetragonal structure"}, "lowest_free_path_found": {"search": "PET-MAD relaxed 14 paths, towards 3 reversed states. The one that was kept, by its r²SCAN+rVV10 top, began as the route across the cation planes, taken by single rows of oxygen. It has 7 high summits in PET-MAD, of which r²SCAN+rVV10 refined 4.", "barrier_meV_per_formula_unit": {"r²SCAN+rVV10": 32.4, "r²SCAN": 37.1, "PBEsol": 33.8, "LDA": 32.8, "HSE06": 41.1}, "PET-MAD": {"deepest_well_on_the_way_under_both_polar_states_meV_per_formula_unit": 10}, "r²SCAN+rVV10": {"barrier_eV_per_cell": 1.04, "barrier_over_the_lowest_uniform_one": 0.54, "rows_of_oxygen_at_the_top": {"under a fifth of the way": 5, "on their way": 2, "over four fifths of the way": 1}}, "top": {"r²SCAN+rVV10": {"a_b_c_A": [5.206, 4.988, 5.066], "volume_per_cation_site_A3": 32.89, "by_element": {"Mn": {"coordination": 5.4, "bond_A": 2.169, "bader_charge_e": 1.5}, "Hf": {"coordination": 6.6, "bond_A": 2.124, "bader_charge_e": 2.72}, "O": {"coordination": 3.4, "bond_A": 2.124, "bader_charge_e": -1.36}}, "mean_anion_shifts_from_fluorite_A": {"tetragonal_along_a": 0.34, "polar_along_c": 0.445, "antipolar_along_c": 0.453}, "moment_muB": 10.0}, "gap_eV": {"r²SCAN+rVV10": 2.17, "HSE06": 3.69}}}, "changes": {"from": "HfO2, stress-free", "the barrier to uniform reversal by the tetragonal structure, in meV per formula unit": {"r²SCAN+rVV10": -25.6, "r²SCAN": -24.6, "PBEsol": -23.4, "LDA": -25.5, "HSE06": -26.2, "methods_agree_on_the_sign": "yes"}, "the barrier to uniform reversal with the layers changing roles, in meV per formula unit": "Not compared, as the two cases' bands pass by different structures halfway.", "the barrier to uniform reversal across the cation planes, in meV per formula unit": {"r²SCAN+rVV10": -16.0, "r²SCAN": -20.4, "PBEsol": -20.8, "LDA": -18.7, "HSE06": -23.0, "methods_agree_on_the_sign": "yes"}, "the barrier on the lowest free path found, in meV per formula unit": {"r²SCAN+rVV10": -28.5, "r²SCAN": -28.3, "PBEsol": -26.2, "LDA": -26.9, "methods_agree_on_the_sign": "yes"}, "the polarisation that reverses by the tetragonal structure, in μC/cm²": {"r²SCAN+rVV10": -7.4, "r²SCAN": -7.4, "PBEsol": -7.6, "LDA": -7.9, "methods_agree_on_the_sign": "yes"}, "the polarisation that reverses across the cation planes, in μC/cm²": {"r²SCAN+rVV10": -3.3, "r²SCAN": -3.2, "PBEsol": -2.6, "LDA": -2.5, "methods_agree_on_the_sign": "yes"}}, "r²SCAN+rVV10_structure_at_the_top_by_the_tetragonal_structure": {"cell_A": [[10.364, 0.0, 0.0], [0.0, 10.107, 0.0], [0.0, 0.0, 10.112]], "fractional_positions": {"Mn": "0.9924 0.0107 0.0399; 0.2473 0.5101 0.2832", "Hf": "0.9988 0.0049 0.5276; 0.0069 0.2448 0.2734; 0.0023 0.2513 0.7789; 0.9933 0.5073 0.0330; 0.9983 0.4924 0.5123; 0.0103 0.7503 0.2732; 0.0246 0.7336 0.7624; 0.2516 0.0004 0.2705; 0.2553 0.9935 0.7687; 0.2257 0.2277 0.0115; 0.2390 0.2519 0.5214; 0.2606 0.5014 0.7811; 0.2404 0.7434 0.0309; 0.2493 0.7468 0.5179; 0.4893 0.0095 0.0232; 0.4913 0.0053 0.5216; 0.5029 0.2421 0.2792; 0.4992 0.2596 0.7680; 0.5057 0.5162 0.0123; 0.4899 0.4990 0.5114; 0.5056 0.7419 0.2744; 0.5123 0.7538 0.7615; 0.7572 0.0058 0.2716; 0.7474 0.0203 0.7621; 0.7338 0.2479 0.0253; 0.7470 0.2561 0.5190; 0.7531 0.5071 0.2770; 0.7654 0.5160 0.7740; 0.7417 0.7540 0.0304; 0.7591 0.7571 0.5236", "O": "0.1367 0.1192 0.1545; 0.1034 0.1206 0.3983; 0.1468 0.1185 0.6462; 0.0984 0.1145 0.8986; 0.0939 0.3610 0.1283; 0.1407 0.3718 0.3934; 0.0902 0.3656 0.6366; 0.1577 0.3564 0.8771; 0.1375 0.6162 0.1453; 0.1027 0.6299 0.4043; 0.1574 0.6220 0.6500; 0.1117 0.6060 0.8948; 0.1001 0.8637 0.1382; 0.1592 0.8705 0.3869; 0.1041 0.8686 0.6330; 0.1570 0.8536 0.8779; 0.3825 0.1521 0.1410; 0.3522 0.1296 0.3973; 0.3960 0.1273 0.6487; 0.3461 0.1239 0.8939; 0.3953 0.3802 0.3760; 0.3441 0.3776 0.6392; 0.3989 0.3825 0.9013; 0.3933 0.6228 0.1439; 0.3628 0.6372 0.4000; 0.4075 0.6220 0.6506; 0.3611 0.6357 0.8963; 0.3413 0.8935 0.1240; 0.4104 0.8887 0.3763; 0.3547 0.8758 0.6325; 0.4218 0.8915 0.8739; 0.6342 0.1155 0.1475; 0.6066 0.1146 0.3970; 0.6412 0.1372 0.6455; 0.5947 0.1329 0.8965; 0.5641 0.3619 0.1282; 0.6486 0.3638 0.3779; 0.5913 0.3765 0.6312; 0.6555 0.3828 0.8837; 0.6426 0.6175 0.1468; 0.6071 0.6148 0.3963; 0.6598 0.6373 0.6490; 0.6139 0.6346 0.8949; 0.5855 0.8611 0.1257; 0.6626 0.8578 0.3756; 0.6068 0.8833 0.6326; 0.6846 0.8799 0.8842; 0.8775 0.1510 0.1527; 0.8543 0.1260 0.4022; 0.8954 0.1343 0.6452; 0.8449 0.1409 0.8907; 0.8278 0.4016 0.1201; 0.8945 0.3790 0.3796; 0.8397 0.3897 0.6313; 0.9126 0.4041 0.8762; 0.8903 0.6395 0.1498; 0.8547 0.6278 0.3988; 0.9088 0.6271 0.6414; 0.8670 0.6648 0.8912; 0.8430 0.8960 0.1223; 0.9073 0.8825 0.3880; 0.8589 0.8835 0.6538"}}, "run_times": ["tighter r²SCAN+rVV10 relaxations of the phases in our DFT code, 15 runs (94 atoms): 128 to 737 s each on 8 vCPUs (AMD EPYC, Intel Xeon).", "one route's r²SCAN+rVV10 relaxations and elastic bands in our DFT code, with starts and steps from PET-MAD, 4 runs (94 atoms): 1,718 to 7,291 s each on 8 vCPUs (AMD EPYC, Intel Xeon).", "a search for paths with PET-MAD, and its r²SCAN+rVV10 saddles in our DFT code, 2 runs (94 atoms): 3,090 to 4,163 s each on 16 vCPUs (Intel Xeon).", "r²SCAN+rVV10 single points in our DFT code, with a search for lower electronic states and Bader charges (94 atoms): 4,726 s on 8 vCPUs (Intel Xeon).", "the phases, bands and saddle relaxed again in r²SCAN, in our DFT code, with steps from PET-MAD (94 atoms): 11,846 s on 8 vCPUs (Intel Xeon).", "tighter r²SCAN relaxations of the phases in our DFT code (94 atoms): 1,711 s on 8 vCPUs (Intel Xeon).", "r²SCAN single points in our DFT code, with a search for lower electronic states (94 atoms): 5,398 s on 8 vCPUs (Intel Xeon).", "the phases, bands and saddle relaxed again in PBEsol, in our DFT code, with steps from PET-MAD (94 atoms): 5,925 s on 8 vCPUs (Intel Xeon).", "tighter PBEsol relaxations of the phases in our DFT code (94 atoms): 332 s on 8 vCPUs (AMD EPYC).", "PBEsol single points in our DFT code, with a search for lower electronic states (94 atoms): 1,078 s on 8 vCPUs (AMD EPYC).", "the phases, bands and saddle relaxed again in LDA, in our DFT code, with steps from PET-MAD (94 atoms): 7,756 s on 8 vCPUs (Intel Xeon).", "tighter LDA relaxations of the phases in our DFT code (94 atoms): 386 s on 8 vCPUs (Intel Xeon).", "LDA single points in our DFT code, with a search for lower electronic states (94 atoms): 1,936 s on 8 vCPUs (Intel Xeon).", "HSE06 single points in our DFT code, with a search for lower electronic states (94 atoms): 232 s on one H100.", "r²SCAN+rVV10 single points in our DFT code, with a search for lower electronic states and Berry phases (94 atoms): 19,418 s on 16 vCPUs (Intel Xeon).", "r²SCAN single points in our DFT code, with a search for lower electronic states and Berry phases (94 atoms): 15,710 s on 8 vCPUs (Intel Xeon).", "PBEsol single points in our DFT code, with a search for lower electronic states and Berry phases (94 atoms): 2,866 s on 8 vCPUs (AMD EPYC).", "LDA single points in our DFT code, with a search for lower electronic states and Berry phases (94 atoms): 3,958 s on 8 vCPUs (Intel Xeon).", "r²SCAN+rVV10 single points in our DFT code, with a search for lower electronic states, 2 runs (94 atoms): 1,555 to 1,682 s each on 16 vCPUs (Intel Xeon)."]}